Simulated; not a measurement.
{"formula": "La6Bi3As2Se", "space_group": "C2/m", "property": "Bader charges", "method": {"name": "r²SCAN+rVV10, with Bader's analysis of the density", "program": "our DFT code", "known_error": "In our tests on over 100 crystals, our DFT code's and VASP's mean charges of an element differed by 0.01 e in the median, and by about 0.3 e at most, in perchlorates, where our DFT code's match a calculation with all the electrons."}, "notes": ["A Bader charge is not an oxidation state: in a salt it's usually smaller, and in an alloy it also counts how the atoms share the space.", "Our own script averages the atoms' charges, and gives any maximum of the density on a bond between two like atoms of a non-metal or metalloid to those atoms.", "Electrons between the atoms, as in an electride, count as an atom's unless the density has a maximum there.", "The values leave out spin–orbit coupling."], "values": {"mean_charges_e": {"La": 1.59, "Bi": -1.54, "As": -1.75, "Se": -1.42}, "mean_basin_volumes_Å3": {"La": 24.2, "Bi": 44.9, "As": 37.2, "Se": 35.6}}, "structure": {"cell": {"a": 19.687, "b": 4.505, "c": 9.042, "beta": 103.49}, "sites": [["La", "4i", 0.1652, 0, 0.5962], ["La", "4i", 0.1712, 0, 0.073], ["La", "4i", 0.4948, 0, 0.2544], ["Bi", "2a", 0, 0, 0], ["Bi", "4i", 0.3349, 0, 0.6662], ["As", "4i", 0.3339, 0, 0.1678], ["Se", "2c", 0, 0, 0.5]], "relaxed_in": "r²SCAN+rVV10", "starting_structure": "a calculated one from the Alexandria database"}, "ground_state": {"method": "r²SCAN+rVV10", "program": "our DFT code", "energy_above_hull_meV_per_atom": 34, "magnetic_order": "none"}, "run_times": {"this_property": ["Our DFT code, r²SCAN+rVV10 single point with Bader charges (12 atoms, 270 k-points): 32 s on 16 vCPUs (AMD EPYC)."]}}